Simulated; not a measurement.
{"formula": "Gd0.5Dy0.5VO3", "space_group": "Pnma", "property": "random alloy", "of": {"alloy": "Gd1-xDyxVO3", "x": 0.5}, "method": {"name": "r²SCAN+U (U = 1 eV on V) on a special quasirandom cell of 80 atoms, at 0 K and without the entropy of mixing; the gap is HSE06's without spin–orbit coupling, from that cell's highest filled level to its lowest empty one", "program": "Our DFT code, and icet 4.0 for the arrangement", "known_error": "In our tests on seven magnetic oxides of Ti or V, HSE06's gap was 0.9 to 2.2 eV wider than the measured one."}, "notes": ["The gap is that of one small arrangement, whose outermost levels may lie on a few atoms, so it can differ in a larger cell.", "Real 4f levels can lie within the gap, and absorb light below it.", "All these orders and moments are of the electrons outside the 4f shells of Dy, which are held in the core. Real 4f moments add to or oppose them, and can outweigh them.", "r²SCAN+U can choose the wrong magnetic order for an end member, or give one to a crystal that really has none.", "The distances are means over each shared site's 8 nearest atoms.", "Our list of phases has no other structure of this formula, so none was compared.", "Dy is calculated as trivalent, with its 4f electrons held in the core, so their moment and levels are left out. Its PAW file is pslibrary's, regenerated with an added f projector that was set by agreement with VASP.", "Holding 4f in the core leaves false steps in formation energy from one lanthanide to the next. In our tests against measurement, and relative to La₂O₃, the sesquioxides in plain r²SCAN are bound too weakly by 0.4 eV for each Pr, 0.25 for Nd and 0.1 for Sm, and too strongly by up to 0.1 for Tb to Er and 0.2 for Tm. Gd's and Lu's, with 4f in the valence, are 0.15 and 0.2 too weak on that scale. The steps are smaller in alloys. A frozen 4f shell overstates the lanthanides' contraction. In our r²SCAN tests against measured cells, insulators' volumes were typically 2% too large with Pr or Nd and 1 to 2% too small with Dy to Tm, against 0.5% too large with Y, La or Lu."], "caution": "Some of these results are doubtful; see the notes after them.", "structure": {"cell": {"a": 5.667, "b": 7.544, "c": 5.307}, "sites": [[{"Gd": 0.5, "Dy": 0.5}, "4c", 0.0696, 0.25, 0.4799], ["V", "4a", 0, 0, 0], ["O", "4c", 0.4635, 0.25, 0.6076], ["O", "8d", 0.1957, 0.5552, 0.6907]], "relaxed_in": "r²SCAN+U", "starting_structure": "one between the relaxed GdVO3 and DyVO3, both begun in the structure of GdVO3, which is a calculated one from the Materials Project"}, "values": {"band_gap_eV": 2.41, "mixing_energy_meV_per_atom": -0.6, "interaction_parameter_eV_per_shared_site": -0.012, "formation_energy_eV_per_atom": -3.276, "net_spin_moment_without_the_4f_moments_of_Dy_μB_per_atom": 0.3, "mean_sizes_of_spin_moments_in_atomic_spheres_without_the_4f_moments_of_Dy_μB": {"Gd": 6.84, "V": 1.51}, "density_g_per_cm3": 7.58, "volume_Å3_per_atom": 11.34, "volume_above_vegards_law_percent": -0.1, "mean_nearest_neighbour_distances_Å": {"Gd–O": 2.45, "Dy–O": 2.43}}, "ground_state": {"method": "r²SCAN+U", "program": "our DFT code", "energy_above_hull_meV_per_atom": 1}, "notes_on_the_results": {"notes": ["One of its two starts of the spins gave no result, and may have been far lower, so its energies are only upper limits.", "Holding 4f in the core leaves false steps in volume: in our tests it was about 2% too large with Pr or Nd and 1 to 2% too small with Dy to Tm, against about 0.5% too large with La, Y or Lu. So the end members' difference in size, and the mixing energy that comes from it, can be far off where that difference is small.", "The cell's spins were started in the ferrimagnetic order that was found for GdVO3, with its ions' orbitals filled as in the end members. Another cell, which was started in DyVO3's order, gave no result. No other start was tried, so a lower state may exist, and a real alloy's spins may be disordered. The mixing energy is taken from each end member's own lowest state, which for DyVO3 is antiferromagnetic.", "Of its spins, 16 of the 16 on V ended against the net moment, and none had turned over.", "The structure is the supercell's average, in GdVO3's symmetry, and the atoms lie up to 0.06 Å from its sites. A learned potential took the relaxation's first steps, and DFT finished it.", "The formation energy is relative to hcp Dy, ferromagnetic hcp Gd, V's fitted energy and O₂'s fitted energy."]}, "run_times": {"this_property": ["Our DFT code, r²SCAN+U single point, 18 runs (20 atoms): from 19 s (90 k-points, light settings) to 3.8 min (36 k-points, spin-polarised) on 4 vCPUs, summing to 26 min.", "Our DFT code, r²SCAN+U single point, 58 runs (spin-polarised): from 23 s (20 atoms, 90 k-points, light settings) to 7.9 min (40 atoms, 48 k-points, light settings) on 16 vCPUs, summing to 2.0 h.", "Our DFT code, r²SCAN+U single point (80 atoms, 48 k-points, spin-polarised): 25 min on 32 vCPUs (Intel Xeon).", "Our DFT code, r²SCAN+U search for the lowest filling of the orbitals, 4 runs (20 atoms, 18 k-points, spin-polarised, light settings): 33 s to 16 min each on 4 vCPUs, summing to 23 min.", "Our DFT code, r²SCAN+U relaxation, 7 runs (spin-polarised): from 79 s (20 atoms, 54 k-points, 5 steps) to 65 min (80 atoms, 3×3×3 k-mesh, 4 steps) on 16 vCPUs, summing to 88 min.", "Our DFT code, r²SCAN+U single point with band energies, 9 runs (spin-polarised): from 41 s (20 atoms, 180 k-points, bands at 15 k-points) to 3.4 h (80 atoms, 48 k-points, bands at 60 k-points) on 16 vCPUs, summing to 8.8 h.", "The learned potential PET-OMat, first guess at the structure, which DFT may not use (20 atoms): 10 s on 4 vCPUs (AMD EPYC).", "The learned potential PET-OMat, relaxations of the shaken end members, with the choice of their supercell (80 atoms): 35 s on 4 vCPUs (AMD EPYC).", "icet and the learned potential PET-OMat, search for a special quasirandom structure, and its relaxation to start DFT from (80 atoms): 33 s on 4 vCPUs (AMD EPYC).", "Our DFT code, r²SCAN+U relaxation, with its SCF unconverged, 3 runs (80 atoms, 3×3×3 k-mesh, spin-polarised): 50 to 83 min each on 16 vCPUs (AMD EPYC), summing to 3.1 h.", "Our DFT code, r²SCAN+U relaxation, unconverged (80 atoms, 3×3×3 k-mesh, spin-polarised, 6 steps): 1.9 h on 32 vCPUs (AMD EPYC).", "Our DFT code, r²SCAN+U relaxation, unconverged (80 atoms, 3×3×3 k-mesh, spin-polarised, 6 steps): 78 min on 16 vCPUs (AMD EPYC).", "Our DFT code, r²SCAN+U relaxation, out of memory (80 atoms, 3×3×3 k-mesh, spin-polarised): 9 s on 32 vCPUs (AMD EPYC).", "Our DFT code, HSE06 single point (80 atoms, 8 k-points, spin-polarised): 3.4 h on 32 vCPUs (AMD EPYC).", "Together these used 453 vCPU-hours.", "Its runs, timed or not, include those on its pure end members."]}}